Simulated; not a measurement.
{"formula": "La6Ge2Se3S", "space_group": "C2/m", "property": "Bader charges", "method": {"name": "r²SCAN+rVV10, with Bader's analysis of the density", "program": "our DFT code", "known_error": "In our tests on over 100 crystals, our DFT code's and VASP's mean charges of an element differed by 0.01 e in the median, and by about 0.3 e at most, in perchlorates, where our DFT code's match a calculation with all the electrons."}, "notes": ["Sites are numbered by element in the order of the structure's list, and are given only where an element's atoms differ by 0.05 e or more.", "A Bader charge is not an oxidation state: in a salt it's usually smaller, and in an alloy it also counts how the atoms share the space.", "Our own script averages the atoms' charges, and gives any maximum of the density on a bond between two like atoms of a non-metal or metalloid to those atoms.", "Electrons between the atoms, as in an electride, count as an atom's unless the density has a maximum there."], "structure": {"cell": {"a": 18.891, "b": 4.332, "c": 8.658, "beta": 103.66}, "sites": [["La", "4i", 0.1644, 0, 0.5885], ["La", "4i", 0.1688, 0, 0.0779], ["La", "4i", 0.4973, 0, 0.2552], ["Ge", "4i", 0.3358, 0, 0.1714], ["Se", "2a", 0, 0, 0], ["Se", "4i", 0.3338, 0, 0.6661], ["S", "2c", 0, 0, 0.5]], "relaxed_in": "r²SCAN+rVV10", "starting_structure": "a calculated one from the Alexandria database"}, "values": {"mean_charges_e": {"La": 1.59, "Ge": -1.88, "Se": -1.42, "S": -1.5}, "charges_of_unlike_sites_e": {"La1": 1.59, "La2": 1.56, "La3": 1.62}, "mean_basin_volumes_Å3": {"La": 23.5, "Ge": 35.5, "Se": 34.0, "S": 30.1}}, "ground_state": {"method": "r²SCAN+rVV10", "program": "our DFT code", "energy_above_hull_meV_per_atom": 18, "magnetic_order": "none"}, "run_times": {"this_property": ["Our DFT code, r²SCAN+rVV10 single point with Bader charges (12 atoms, 288 k-points): 24 s on 16 vCPUs (AMD EPYC)."]}}